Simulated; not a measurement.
{"formula": "LiSrBO3", "space_group": "P2_1/c", "property": "electric field gradients and quadrupole couplings", "method": {"name": "r²SCAN", "program": "dft", "known_error": "In our tests on 74 crystals, 83 quadrupole couplings of various elements lay typically 10% from the measured ones, and within 25% four times in five, though small ones can be far off."}, "notes": ["The gradients are for atoms at rest. Vzz is the tensor's principal value of largest size. A coupling is the size of eQVzz/h, for the isotope's tabulated quadrupole moment Q (Stone, IAEA, INDC(NDS)-0833, 2021). A site's number counts its element's sites in the structure's order.", "The remaining notes are on the crystal's structure and ground state.", "The gap in r²SCAN is typically 20 to 30% too narrow, by our tests."], "values": {"sites": {"Li": {"Vzz_1e21_V_per_m2": 0.08, "asymmetry": 0.17, "isotope": "7Li", "quadrupole_coupling_size_MHz": 0.078, "highest_NQR_line_MHz": 0.039}, "Sr": {"Vzz_1e21_V_per_m2": 5.63, "asymmetry": 0.08, "isotope": "87Sr", "quadrupole_coupling_size_MHz": 41.5, "highest_NQR_line_MHz": 6.91}, "B": {"Vzz_1e21_V_per_m2": 2.67, "asymmetry": 0.08, "Vzz_axis": "at 90° to its shortest bond (to O)", "isotope": "11B", "quadrupole_coupling_size_MHz": 2.62, "highest_NQR_line_MHz": 1.31}, "O1": {"Vzz_1e21_V_per_m2": -5.84, "asymmetry": 0.57, "isotope": "17O", "quadrupole_coupling_size_MHz": 3.61, "highest_NQR_line_MHz": 1.03}, "O2": {"Vzz_1e21_V_per_m2": -5.59, "asymmetry": 0.78, "isotope": "17O", "quadrupole_coupling_size_MHz": 3.46, "highest_NQR_line_MHz": 0.949}, "O3": {"Vzz_1e21_V_per_m2": -5.02, "asymmetry": 0.8, "isotope": "17O", "quadrupole_coupling_size_MHz": 3.11, "highest_NQR_line_MHz": 0.85}}}, "structure": {"cell": {"a": 6.478, "b": 6.699, "c": 7.682, "beta": 122.64}, "sites": [["Li", "4e", 0.0915, 0.0918, 0.1937], ["Sr", "4e", 0.3347, 0.6238, 0.135], ["B", "4e", 0.2359, 0.135, 0.9256], ["O", "4e", 0.0582, 0.1123, 0.7168], ["O", "4e", 0.2574, 0.5098, 0.5621], ["O", "4e", 0.3851, 0.1997, 0.4924]], "relaxed_in": "r²SCAN", "starting_structure": "a measured one from the Crystallography Open Database"}, "ground_state": {"method": "r²SCAN", "program": "dft", "energy_above_hull_meV_per_atom": 0, "magnetic_order": "none"}, "notes_on_the_results": {"notes": ["Among the atoms of B, Vzz lies along 2 different directions.", "By Löwdin's projections, B's p orbital along the axis of Vzz holds 0.58 electrons, and the two across it 0.66 each on average. These counts move charge from anions to cations, so they compare only between sites with like neighbours, and to about 0.03 electron. In our tests an imbalance of under 0.2 electron followed the gradient poorly."]}, "run_times": {"this_property": ["r²SCAN single point with electric field gradients (24 atoms, 150 k-points): 9 s on 16 vCPUs (AMD EPYC).", "r²SCAN single point (24 atoms, 150 k-points): 10 s on 16 vCPUs (AMD EPYC).", "Together these used 5.1 vCPU-minutes."]}}